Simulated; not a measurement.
{"material": "TaCr₂ on ZnTe(001)", "family": "metallic compounds on III–V and II–VI semiconductors", "design": {"semiconductor": "ZnTe", "face": "(001)", "contact": "TaCr2"}, "name": "TaCr₂ on ZnTe(001)", "semiconductor": "ZnTe", "semiconductor_face": "(001)", "contact": "TaCr2", "contact_structure": "relaxed from COD 1527318", "contact_space_group": "P6_3/mmc", "spin": "none, so any magnetic order is left out", "terminating_element": null, "segregated_element": null, "method": "Periodic cells of alternating semiconductor and contact, each with two interfaces and its own orientation of the contact, which takes the strain. The learned potential PET-MAD chose each cell's endings and arrangement. Our DFT code then relaxed all but the semiconductor's middle in r²SCAN (PAW, 480 eV). A barrier joins r²SCAN's Fermi level to the bulk's HSE06 band edges through the electrostatic potential in that middle, with spin–orbit coupling in the valence edge. It and the interface energy are means of the cell's two interfaces. The interface energy is against the bulk semiconductor and the strained contact, whose strain energy is the learned potential's, at the chemical potentials given, which are in the middle of any range that is left free, and against the pure element for any added atoms. That with no reservoir has each cell at the potentials that favour it least, of those that the two crystals allow. A relaxation has settled once its forces are under 0.12 eV/Å and the next step promises under 0.03 eV, or once they are under 0.35 eV/Å and two steps have gained under 0.03 eV.", "check_against_measurements": {"summary": "This method failed its comparison with measurements on such contacts. Against 47 published barriers of cleanly laid contacts on III–V crystals, nearly all pure metals and two on an antimony-covered face, it was 0.30 eV off (root mean square), and 0.19 eV too low on average. The difference between two contacts on one crystal was 0.22 eV off, which is worse than the 0.17 eV of predicting none, though the difference between two semiconductors under one metal did beat that. These compounds, the ordered alloys and interface energies are unchecked. So these values are this method's, and aren't known to be a real contact's.", "properties": {}}, "notes": ["with one cell, the barrier is that of the arrangement found, and another search could give a different one", "every interface is clean and at 0 K; the search lets the outer 3 to 4 Å of each crystal mix, which for a reactive metal can take up most or all of the contact, as that may be only 11 Å thick", "the search is short and can miss the lowest arrangement, and the barriers have no image lowering or band bending", "the k-mesh is shifted to leave out the zone's centre, so states at a band's very edge aren't sampled; a negative barrier means that the Fermi level lies in the band, and its size is rough", "VASP supplied the band edges' small steps from the k-mesh to the true extrema, and the spin–orbit shift", "the comparison with measurements above has no II–VI crystal; in a separate one, electron barriers on ZnS, ZnTe and CdTe were nearly 0.4 eV too low"], "caution": "Some of these results are doubtful; see the notes after them.", "electron_barrier_eV": 1.33, "hole_barrier_eV": 0.63, "hse06_band_gap_eV": 1.96, "interface_energy_J_per_m2": 1.27, "interface_energy_with_no_reservoir_J_per_m2": 1.64, "values_are": "means over the cells", "cells_without_a_result": 0, "barrier_standard_error_eV": 0.14, "barrier_standard_error_is": "from the 0.14 eV by which such a contact's cells usually scatter", "chemical_potentials_against_the_elements_eV": {"Zn": -0.57, "Te": -0.57, "Ta": -0.16, "Cr": -0.08}, "cells": [{"contact_face": "(0001)", "contact_strains_percent": [6.6, 2.5], "area_angstrom2": 112.2, "formula": "Cr65Ta40Te55Zn48", "electron_barrier_eV": 1.33, "hole_barrier_eV": 0.63, "interface_energy_J_per_m2": 1.27, "k_mesh": [4, 2, 1], "largest_force_eV_per_angstrom": 0.098, "relaxation_settled": true, "thickest_mixed_layer_angstrom": 0.4, "contact_atoms": 105, "contact_atoms_over_3.6_angstrom_from_the_semiconductors": 72, "structure_from_the_learned_potential": {"lattice_angstrom": [[-8.647, 0.0, 0.0], [-4.324, -12.971, 0.0], [4.535, 2.273, 39.519]], "species": ["Cr", "Cr", "Cr", "Cr", "Cr", "Cr", "Cr", "Cr", "Cr", "Cr", "Cr", "Cr", "Cr", "Cr", "Cr", "Ta", "Ta", "Ta", "Ta", "Ta", "Cr", "Cr", "Cr", "Cr", "Cr", "Ta", "Ta", "Te", "Ta", "Ta", "Te", "Te", "Te", "Te", "Te", "Zn", "Zn", "Zn", "Te", "Zn", "Zn", "Zn", "Te", "Te", "Te", "Te", "Te", "Te", "Zn", "Zn", "Zn", "Zn", "Zn", "Zn", "Te", "Te", "Te", "Te", "Te", "Te", "Zn", "Zn", "Zn", "Zn", "Zn", "Zn", "Te", "Te", "Te", "Te", "Te", "Te", "Zn", "Zn", "Zn", "Zn", "Zn", "Zn", "Te", "Te", "Te", "Te", "Te", "Te", "Zn", "Zn", "Zn", "Zn", "Zn", "Zn", "Te", "Te", "Te", "Te", "Te", "Te", "Zn", "Zn", "Zn", "Zn", "Zn", "Zn", "Te", "Te", "Te", "Te", "Te", "Te", "Zn", "Zn", "Zn", "Zn", "Zn", "Zn", "Te", "Te", "Te", "Te", "Te", "Te", "Zn", "Zn", "Ta", "Te", "Te", "Zn", "Zn", "Te", "Te", "Zn", "Zn", "Te", "Te", "Ta", "Ta", "Ta", "Ta", "Ta", "Cr", "Cr", "Cr", "Cr", "Cr", "Ta", "Ta", "Ta", "Ta", "Ta", "Cr", "Cr", "Cr", "Cr", "Cr", "Cr", "Cr", "Cr", "Cr", "Cr", "Cr", "Cr", "Cr", "Cr", "Cr", "Ta", "Ta", "Ta", "Ta", "Ta", "Cr", "Cr", "Cr", "Cr", "Cr", "Ta", "Ta", "Ta", "Ta", "Ta", "Cr", "Cr", "Cr", "Cr", "Cr", "Cr", "Cr", "Cr", "Cr", "Cr", "Cr", "Cr", "Cr", "Cr", "Cr", "Ta", "Ta", "Ta", "Ta", "Ta", "Cr", "Cr", "Cr", "Cr", "Cr", "Ta", "Ta", "Ta", "Ta", "Ta"], "cartesian_positions_angstrom": [[-10.095, -4.881, -16.87], [-10.097, -12.761, -16.84], [-5.756, -12.663, -16.771], [-7.923, -1.04, -16.771], [-3.624, -3.604, -16.771], [-7.925, -11.41, -16.738], [-5.765, -10.089, -16.722], [-5.785, -4.974, -16.711], [-10.114, -10.108, -16.718], [-10.119, -7.533, -16.71], [-3.619, -8.821, -16.719], [-5.777, -7.539, -16.693], [-7.91, -6.225, -16.699], [-5.768, -2.375, -16.692], [-1.434, -2.283, -16.674], [-12.227, -11.447, -15.469], [-3.625, -6.23, -15.446], [-3.59, -1.007, -15.287], [-7.91, -3.606, -15.239], [-7.965, -8.806, -15.163], [-9.371, -6.127, -15.054], [-9.418, -11.547, -15.025], [-5.103, -3.556, -14.882], [-0.798, -0.94, -14.882], [-4.927, -8.795, -14.707], [-6.486, -11.34, -14.535], [-6.546, -0.95, -14.536], [-2.194, -3.895, -14.482], [-6.487, -6.26, -14.399], [-10.827, -8.838, -14.411], [-4.134, -10.705, -12.879], [-4.104, -6.97, -12.843], [-8.837, -7.062, -12.784], [-8.77, -10.644, -12.765], [-4.608, -1.961, -12.713], [-6.543, -4.108, -12.704], [-2.264, -0.415, -12.737], [-6.532, -8.935, -12.691], [-8.434, -1.999, -12.666], [-6.469, -6.375, -11.265], [-10.853, -10.754, -10.722], [-1.967, -2.213, -10.598], [-2.151, -4.62, -10.058], [-6.483, -12.742, -9.986], [-6.462, -8.669, -9.974], [-6.478, -0.17, -9.941], [-6.483, -4.154, -9.904], [-10.817, -8.398, -9.864], [-4.24, -4.34, -8.44], [-8.712, -4.36, -8.43], [-8.665, -8.646, -8.407], [-4.291, -8.64, -8.379], [-12.902, -12.954, -8.393], [-8.695, -12.96, -8.397], [-8.629, -6.489, -6.869], [-8.665, -2.176, -6.901], [-4.34, -6.471, -6.869], [-4.306, -2.173, -6.9], [-8.636, -10.802, -6.878], [-4.335, -10.803, -6.87], [-6.486, -10.809, -5.35], [-6.486, -6.486, -5.35], [-10.809, -10.809, -5.35], [-2.162, -6.486, -5.35], [-2.162, -2.162, -5.35], [-6.486, -2.162, -5.35], [-6.486, -8.647, -3.822], [-6.486, -4.324, -3.822], [-10.809, -8.647, -3.822], [-2.162, -4.324, -3.822], [-2.162, 0.0, -3.822], [-6.486, 0.0, -3.822], [-4.324, -12.971, -2.293], [-4.324, -8.647, -2.293], [-8.647, -12.971, -2.293], [-8.647, -8.647, -2.293], [-8.647, -4.324, -2.293], [-4.324, -4.324, -2.293], [-4.324, -10.809, -0.764], [-4.324, -6.486, -0.764], [-8.647, -10.809, -0.764], [-8.647, -6.486, -0.764], [-8.647, -2.162, -0.764], [-4.324, -2.162, -0.764], [-6.486, -2.162, 0.764], [-10.809, -10.809, 0.764], [-2.162, -2.162, 0.764], [-6.486, -10.809, 0.764], [-6.486, -6.486, 0.764], [-2.162, -6.486, 0.764], [-6.486, 0.0, 2.293], [-10.809, -8.647, 2.293], [-2.162, 0.0, 2.293], [-6.486, -8.647, 2.293], [-6.486, -4.324, 2.293], [-2.162, -4.324, 2.293], [-4.324, -4.324, 3.822], [-8.647, -12.971, 3.822], [-8.647, -4.324, 3.822], [-4.324, -12.971, 3.822], [-4.324, -8.647, 3.822], [-8.647, -8.647, 3.822], [-4.324, -2.162, 5.35], [-8.647, -10.809, 5.35], [-8.647, -2.162, 5.35], [-4.324, -10.809, 5.35], [-4.324, -6.486, 5.35], [-8.647, -6.486, 5.35], [-10.823, -6.496, 6.804], [-2.175, -2.15, 6.894], [-6.459, -6.481, 6.833], [-6.472, -2.054, 6.926], [-10.798, -10.801, 6.91], [-6.474, -10.91, 6.924], [-2.457, -4.356, 8.272], [-11.162, -8.611, 8.293], [-6.311, -4.315, 8.361], [-6.353, -8.655, 8.357], [-2.262, -0.078, 8.587], [-10.595, -12.906, 8.617], [-8.797, -8.314, 9.02], [-8.755, -4.483, 9.094], [-4.316, -0.01, 10.865], [-8.579, -6.443, 10.934], [-8.677, -10.225, 11.086], [-1.691, -0.659, 11.13], [-11.408, -12.695, 11.145], [-3.964, -2.74, 11.123], [-4.15, -10.443, 11.161], [-6.392, -8.636, 11.112], [-6.28, -4.442, 11.114], [-8.46, -2.643, 11.195], [-4.08, -6.581, 11.294], [-6.436, -11.539, 12.796], [-6.154, -1.479, 12.86], [-10.68, -9.117, 12.907], [-6.427, -6.534, 12.925], [-1.894, -3.931, 12.932], [-9.293, -11.841, 13.041], [-4.856, -8.855, 13.18], [-4.757, -4.202, 13.196], [-0.391, -1.118, 13.263], [-9.29, -6.529, 13.408], [-3.321, -1.263, 13.59], [-12.078, -11.734, 13.676], [-7.795, -9.111, 13.7], [-7.692, -3.96, 13.724], [-3.357, -6.528, 13.91], [-5.6, -10.42, 15.07], [-7.746, -11.712, 15.074], [-9.908, -10.468, 15.084], [-1.205, -2.612, 15.087], [-5.55, -0.088, 15.084], [-5.506, -2.668, 15.092], [-5.58, -12.968, 15.083], [-7.674, -1.356, 15.098], [-5.567, -7.843, 15.145], [-3.363, -3.918, 15.137], [-3.419, -9.159, 15.144], [-5.544, -5.256, 15.151], [-7.729, -6.541, 15.178], [-9.91, -7.878, 15.204], [-9.881, -5.21, 15.209], [-7.703, -3.938, 16.59], [-3.371, -1.344, 16.534], [-12.046, -11.744, 16.568], [-7.726, -9.147, 16.578], [-3.39, -6.539, 16.682], [-9.168, -6.545, 17.074], [-4.826, -3.929, 17.019], [-0.507, -1.35, 17.0], [-9.164, -11.736, 16.988], [-4.846, -9.163, 17.023], [-1.949, -3.926, 17.494], [-6.269, -1.347, 17.456], [-6.288, -11.745, 17.455], [-10.613, -9.16, 17.489], [-6.29, -6.545, 17.49], [-6.281, -3.941, 18.939], [-1.966, -1.354, 18.948], [-10.609, -11.739, 18.942], [-6.286, -9.147, 18.928], [-10.623, -6.542, 19.002], [-8.432, -2.651, 18.947], [-4.101, -0.076, 18.939], [-4.105, -10.464, 18.939], [-8.441, -7.849, 18.956], [-4.11, -5.244, 18.985], [-8.442, -5.238, 18.967], [-4.095, -2.622, 18.94], [-8.431, -0.056, 18.943], [-8.439, -10.445, 18.929], [-4.114, -7.839, 18.984], [-1.971, -3.954, 20.448], [-6.277, -1.347, 20.403], [-6.278, -11.748, 20.408], [-10.615, -9.134, 20.432], [-6.282, -6.541, 20.434], [-9.176, -6.544, 20.907], [-4.843, -3.951, 20.867], [-0.511, -1.366, 20.881], [-9.163, -11.741, 20.872], [-4.838, -9.132, 20.854], [-7.719, -3.96, 21.266], [-3.376, -1.354, 21.347], [-12.029, -11.736, 21.321], [-7.711, -9.135, 21.244], [-3.4, -6.542, 21.399]]}, "structure_relaxed_in_r2scan": {"lattice_angstrom": [[-8.647, 0.0, 0.0], [-4.324, -12.971, 0.0], [4.511, 2.263, 39.554]], "species": ["Cr", "Cr", "Cr", "Cr", "Cr", "Cr", "Cr", "Cr", "Cr", "Cr", "Cr", "Cr", "Cr", "Cr", "Cr", "Ta", "Ta", "Ta", "Ta", "Ta", "Cr", "Cr", "Cr", "Cr", "Cr", "Ta", "Ta", "Te", "Ta", "Ta", "Te", "Te", "Te", "Te", "Te", "Zn", "Zn", "Zn", "Te", "Zn", "Zn", "Zn", "Te", "Te", "Te", "Te", "Te", "Te", "Zn", "Zn", "Zn", "Zn", "Zn", "Zn", "Te", "Te", "Te", "Te", "Te", "Te", "Zn", "Zn", "Zn", "Zn", "Zn", "Zn", "Te", "Te", "Te", "Te", "Te", "Te", "Zn", "Zn", "Zn", "Zn", "Zn", "Zn", "Te", "Te", "Te", "Te", "Te", "Te", "Zn", "Zn", "Zn", "Zn", "Zn", "Zn", "Te", "Te", "Te", "Te", "Te", "Te", "Zn", "Zn", "Zn", "Zn", "Zn", "Zn", "Te", "Te", "Te", "Te", "Te", "Te", "Zn", "Zn", "Zn", "Zn", "Zn", "Zn", "Te", "Te", "Te", "Te", "Te", "Te", "Zn", "Zn", "Ta", "Te", "Te", "Zn", "Zn", "Te", "Te", "Zn", "Zn", "Te", "Te", "Ta", "Ta", "Ta", "Ta", "Ta", "Cr", "Cr", "Cr", "Cr", "Cr", "Ta", "Ta", "Ta", "Ta", "Ta", "Cr", "Cr", "Cr", "Cr", "Cr", "Cr", "Cr", "Cr", "Cr", "Cr", "Cr", "Cr", "Cr", "Cr", "Cr", "Ta", "Ta", "Ta", "Ta", "Ta", "Cr", "Cr", "Cr", "Cr", "Cr", "Ta", "Ta", "Ta", "Ta", "Ta", "Cr", "Cr", "Cr", "Cr", "Cr", "Cr", "Cr", "Cr", "Cr", "Cr", "Cr", "Cr", "Cr", "Cr", "Cr", "Ta", "Ta", "Ta", "Ta", "Ta", "Cr", "Cr", "Cr", "Cr", "Cr", "Ta", "Ta", "Ta", "Ta", "Ta"], "cartesian_positions_angstrom": [[-10.122, -4.897, -16.876], [-10.115, -12.749, -16.823], [-5.766, -12.679, -16.751], [-7.954, -1.032, -16.776], [-3.639, -3.597, -16.812], [-7.932, -11.406, -16.751], [-5.801, -10.084, -16.744], [-5.839, -4.945, -16.702], [-10.14, -10.108, -16.69], [-10.131, -7.516, -16.704], [-3.682, -8.802, -16.705], [-5.805, -7.522, -16.71], [-7.945, -6.245, -16.746], [-5.813, -2.367, -16.708], [-1.444, -2.307, -16.735], [-12.272, -11.442, -15.476], [-3.664, -6.218, -15.443], [-3.6, -1.018, -15.318], [-7.95, -3.631, -15.295], [-8.015, -8.79, -15.217], [-9.39, -6.181, -15.066], [-9.41, -11.481, -15.098], [-5.14, -3.549, -14.941], [-0.898, -1.065, -14.937], [-4.892, -8.781, -14.686], [-6.476, -11.248, -14.588], [-6.587, -1.0, -14.599], [-2.217, -3.841, -14.514], [-6.516, -6.31, -14.458], [-10.844, -8.824, -14.47], [-4.129, -10.72, -12.872], [-4.136, -6.92, -12.832], [-8.835, -7.06, -12.742], [-8.764, -10.679, -12.754], [-4.666, -1.899, -12.758], [-6.608, -4.09, -12.773], [-2.305, -0.32, -12.785], [-6.545, -8.944, -12.711], [-8.427, -1.955, -12.666], [-6.482, -6.422, -11.297], [-10.765, -10.756, -10.696], [-1.762, -2.226, -10.598], [-2.134, -4.615, -10.058], [-6.486, -12.779, -10.006], [-6.453, -8.706, -9.972], [-6.481, -0.172, -9.913], [-6.473, -4.188, -9.978], [-10.821, -8.406, -9.843], [-4.232, -4.332, -8.47], [-8.686, -4.367, -8.449], [-8.656, -8.644, -8.414], [-4.294, -8.637, -8.371], [-12.898, -12.945, -8.38], [-8.685, -12.976, -8.396], [-8.625, -6.486, -6.866], [-8.661, -2.182, -6.899], [-4.341, -6.459, -6.87], [-4.307, -2.183, -6.896], [-8.631, -10.808, -6.876], [-4.338, -10.802, -6.857], [-6.486, -10.809, -5.35], [-6.486, -6.486, -5.35], [-10.809, -10.809, -5.35], [-2.162, -6.486, -5.35], [-2.162, -2.162, -5.35], [-6.486, -2.162, -5.35], [-6.486, -8.647, -3.822], [-6.486, -4.324, -3.822], [-10.809, -8.647, -3.822], [-2.162, -4.324, -3.822], [-2.162, 0.0, -3.822], [-6.486, 0.0, -3.822], [-4.324, -12.971, -2.293], [-4.324, -8.647, -2.293], [-8.647, -12.971, -2.293], [-8.647, -8.647, -2.293], [-8.647, -4.324, -2.293], [-4.324, -4.324, -2.293], [-4.324, -10.809, -0.764], [-4.324, -6.486, -0.764], [-8.647, -10.809, -0.764], [-8.647, -6.486, -0.764], [-8.647, -2.162, -0.764], [-4.324, -2.162, -0.764], [-6.486, -2.162, 0.764], [-10.809, -10.809, 0.764], [-2.162, -2.162, 0.764], [-6.486, -10.809, 0.764], [-6.486, -6.486, 0.764], [-2.162, -6.486, 0.764], [-6.486, 0.0, 2.293], [-10.809, -8.647, 2.293], [-2.162, 0.0, 2.293], [-6.486, -8.647, 2.293], [-6.486, -4.324, 2.293], [-2.162, -4.324, 2.293], [-4.324, -4.324, 3.822], [-8.647, -12.971, 3.822], [-8.647, -4.324, 3.822], [-4.324, -12.971, 3.822], [-4.324, -8.647, 3.822], [-8.647, -8.647, 3.822], [-4.324, -2.162, 5.35], [-8.647, -10.809, 5.35], [-8.647, -2.162, 5.35], [-4.324, -10.809, 5.35], [-4.324, -6.486, 5.35], [-8.647, -6.486, 5.35], [-10.82, -6.497, 6.808], [-2.164, -2.167, 6.874], [-6.459, -6.466, 6.858], [-6.461, -2.024, 6.944], [-10.788, -10.789, 6.938], [-6.472, -10.879, 6.904], [-2.453, -4.345, 8.255], [-11.142, -8.599, 8.323], [-6.3, -4.276, 8.375], [-6.327, -8.652, 8.394], [-2.171, -0.047, 8.519], [-10.485, -12.883, 8.651], [-8.775, -8.295, 9.06], [-8.753, -4.474, 9.089], [-4.012, 0.022, 10.936], [-8.534, -6.409, 10.956], [-8.613, -10.189, 11.182], [-1.186, -0.227, 10.95], [-11.112, -12.575, 11.196], [-3.956, -2.664, 11.17], [-4.177, -10.463, 11.192], [-6.258, -8.556, 11.161], [-6.356, -4.421, 11.124], [-8.624, -2.674, 11.224], [-4.013, -6.265, 11.294], [-6.494, -11.673, 12.897], [-6.258, -1.575, 12.944], [-10.698, -9.282, 13.014], [-6.358, -6.551, 12.987], [-2.011, -4.017, 12.941], [-9.257, -11.946, 13.053], [-4.937, -9.207, 13.427], [-4.791, -4.205, 13.159], [-0.549, -1.262, 13.393], [-9.226, -6.589, 13.483], [-3.435, -1.302, 13.668], [-12.104, -11.845, 13.742], [-7.796, -9.13, 13.74], [-7.82, -3.986, 13.757], [-3.445, -6.636, 13.912], [-5.641, -10.455, 15.124], [-7.829, -11.75, 15.124], [-9.961, -10.512, 15.131], [-1.326, -2.667, 15.089], [-5.628, -0.112, 15.149], [-5.613, -2.646, 15.106], [-5.666, -13.031, 15.128], [-7.784, -1.381, 15.136], [-5.618, -7.849, 15.181], [-3.472, -3.984, 15.142], [-3.456, -9.205, 15.195], [-5.608, -5.231, 15.157], [-7.774, -6.548, 15.172], [-9.943, -7.91, 15.176], [-9.96, -5.273, 15.154], [-7.797, -3.937, 16.598], [-3.461, -1.372, 16.583], [-12.129, -11.775, 16.621], [-7.788, -9.148, 16.605], [-3.448, -6.58, 16.684], [-9.232, -6.567, 17.06], [-4.913, -3.95, 17.041], [-0.589, -1.39, 17.012], [-9.239, -11.75, 17.016], [-4.909, -9.174, 17.057], [-2.042, -3.95, 17.494], [-6.35, -1.359, 17.504], [-6.363, -11.76, 17.496], [-10.686, -9.188, 17.527], [-6.364, -6.534, 17.516], [-6.361, -3.95, 18.977], [-2.035, -1.376, 18.973], [-10.684, -11.757, 18.974], [-6.35, -9.159, 18.972], [-10.709, -6.556, 18.998], [-8.495, -2.679, 18.967], [-4.176, -0.078, 18.958], [-4.172, -10.485, 18.983], [-8.513, -7.855, 18.979], [-4.188, -5.241, 18.992], [-8.52, -5.254, 18.979], [-4.164, -2.635, 18.966], [-8.513, -0.091, 18.972], [-8.498, -10.456, 18.962], [-4.184, -7.854, 19.006], [-2.027, -3.969, 20.447], [-6.349, -1.345, 20.452], [-6.346, -11.775, 20.429], [-10.668, -9.145, 20.444], [-6.356, -6.544, 20.448], [-9.246, -6.552, 20.916], [-4.902, -3.962, 20.913], [-0.575, -1.372, 20.938], [-9.218, -11.743, 20.913], [-4.889, -9.14, 20.916], [-7.787, -3.947, 21.321], [-3.441, -1.385, 21.356], [-12.086, -11.73, 21.359], [-7.757, -9.154, 21.281], [-3.451, -6.556, 21.395]]}}], "notes_on_the_results": {"notes": ["in cell 1 the two interfaces together are rich in the semiconductor's anions, as the search could choose among a face's endings and add atoms; a real contact with fewer to draw on could have another barrier", "the search could add or remove atoms at the chemical potentials given, as if from a reservoir, and the interface energy includes what that gained; had the two crystals been their only source, with pure elements left over, the same cells would give 1.64 J/m², or less if those elements reacted in turn", "the calculated gap is 0.2 to 0.4 eV narrower than the measured one"]}, "run_times": ["structure search with the learned potential PET-MAD (208 atoms): 1,982 s on 16 vCPUs (AMD EPYC).", "r²SCAN relaxation in our DFT code (208 atoms): 633 s on 60 vCPUs (AMD EPYC).", "r²SCAN single point in our DFT code (208 atoms): 724 s on 60 vCPUs (AMD EPYC)."]}